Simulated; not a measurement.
{"formula": "Sr3PdAu2", "space_group": "Cmmm", "property": "optical response and colour of a metal", "method": {"name": "r²SCAN", "program": "dft", "known_error": "In our tests on 21 metals, its reflectance near 633 nm missed the measured one by 4 percentage points in the median, but by 19 to 28 in copper, TiN and AuAl₂, and in an earlier test by 38 in VN."}, "notes": ["The spectrum is that of independent particles, without local fields or spin–orbit coupling. The free electrons' damping isn't calculated, but taken as 0.1 eV. The transitions between bands are smeared by 0.1 eV, and their lifetimes, which would smooth peaks and dips, are left out.", "A reflectance is a flat surface's at normal incidence, and the colour is that of its mirror reflection in daylight. They and ε are means over polarisations. The film is free-standing and has that mean ε, and the sunlight is AM1.5G. The sphere is far smaller than the wavelength, and a value for a range is a mean over photon energy.", "r²SCAN puts the filled d bands of Au too high, so any transitions from them begin too low, in a true metal by some tenths of an eV.", "The lowest plasmon is taken as the first energy at which ε₁ rises through zero with an ε₂ under 2, or under 5 if that zero is sharp. The strongest peak of energy loss can lie far higher."], "values": {"unscreened_plasma_energy_of_free_electrons_eV": 4.98, "least_unscreened_plasma_energy_over_polarisations_eV": 4.88, "polarisation_of_plasmon_and_onset": "none, as they are those of the mean ε", "lowest_plasmon_eV": 7.22, "interband_onset_eV": null, "reflectance_percent": {"450 nm": 43, "550 nm": 50, "633 nm": 53, "650 nm": 53}, "permittivity_at_633_nm": {"ε1": -3.6, "ε2": 11}, "interband_ε2": {"0.5 eV": 28, "0.75 eV": 6.6, "1 eV": 3.4, "1.25 eV": 6.6, "1.5 eV": 15, "2 eV": 10, "3 eV": 5.9, "5 eV": 4.1}, "plasmonic_quality_−ε1/ε2_at_633_nm": 0.33, "colour_CIELAB": {"L*": 76, "a*": 1, "b*": 7, "C*": 7}, "sunlight_absorbed_by_an_opaque_piece_percent": 43, "daylight_through_a_10_nm_film_percent": 42, "width_of_hyperbolic_range_eV": 0.0, "absorption_of_a_small_sphere_in_water_um2_per_um3": {"400 to 700 nm": 32, "700 to 1350 nm": 11}, "mean_interband_ε2_from_800_to_2500_nm": 8.9}, "structure": {"cell": {"a": 5.339, "b": 16.008, "c": 7.538}, "sites": [["Sr", "4k", 0, 0, 0.2476], ["Sr", "8n", 0, 0.3319, 0.2462], ["Pd", "4i", 0, 0.1678, 0], ["Au", "2b", 0.5, 0, 0], ["Au", "2c", 0.5, 0, 0.5], ["Au", "4j", 0, 0.166, 0.5]], "relaxed_in": "r²SCAN", "starting_structure": "a calculated one from the Alexandria database"}, "ground_state": {"method": "r²SCAN", "program": "dft", "energy_above_hull_meV_per_atom": 66, "magnetic_order": "none"}, "notes_on_the_results": {"notes": ["The free electrons' plasma energy is 4.98 eV (5.0 along a, 4.9 along b and 5.0 along c). The mean ε₁ first rises through zero at 1.35 eV, but with an ε₂ of 11 that is too damped to count as a plasmon. The lowest zero that is sharp, or has little loss, is the plasmon at 7.22 eV. By axis, the lowest plasmons are: 7.22 eV (a zero at 1.27 eV is too damped) along a, 7.23 eV (a zero at 1.28 eV is too damped) along b and 7.21 eV (a zero at 1.56 eV is too damped) along c.", "Up to 8 eV, the mean ε₂ of the transitions between bands has local peaks of 15 at 1.6 eV and 4.7 at 5.6 eV. It is already over 1 at 0.3 eV, the lowest energy that is looked at, so no onset is given. A clear window, in which it stays under 1 just above the plasmon, is looked for only where the plasmon lies under 5 eV.", "At 633 nm, depending on the polarisation, it reflects 55% along a, 56% along b and 47% along c, a contrast of 8 points by the unrounded values.", "Between 0.5 and 5 eV, a small sphere of it in water absorbs with its most prominent peak at 4.16 eV, where its cross-section for each volume is 70 μm² per μm³ and ε is −0.49 + 3.5i. The sphere's plasmon needs ε₁ near −3.5 and a small ε₂.", "From 1.57 eV to 1.76 eV, ε₁ is negative for one polarisation and positive for another, and that is the widest of several such stretches. But to count as hyperbolic it has to be larger in size than ε₂ in both, and no such range is 0.05 eV wide. Within that stretch it comes nearest at 1.67 eV, where ε is −6.7 + 15i along a, −6.8 + 15i along b and 0.37 + 12i along c."]}, "run_times": {"this_property": ["r²SCAN single point with independent-particle optics (12 atoms, 192 k-points, 96-point k-mesh for the optics, 217 bands, k·p interpolation between the k-points): 7.5 min on 4 vCPUs (Intel Xeon)."]}}